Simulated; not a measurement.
{"formula": "Sc4AsPS2", "space_group": "P2/m", "property": "Bader charges", "method": {"name": "r²SCAN, with Bader's analysis of the density", "program": "our DFT code", "known_error": "In our tests on over 100 crystals, our DFT code's and VASP's mean charges of an element differed by 0.01 e in the median, and by about 0.3 e at most, in perchlorates, where our DFT code's match a calculation with all the electrons."}, "notes": ["A Bader charge is not an oxidation state: in a salt it's usually smaller, and in an alloy it also counts how the atoms share the space.", "Our own script averages the atoms' charges, and gives any maximum of the density on a bond between two like atoms of a non-metal or metalloid to those atoms.", "Electrons between the atoms, as in an electride, count as an atom's unless the density has a maximum there."], "structure": {"cell": {"a": 6.507, "b": 3.75, "c": 6.509, "beta": 109.41}, "sites": [["Sc", "2m", 0.2432, 0, 0.7419], ["Sc", "2n", 0.2474, 0.5, 0.2552], ["As", "1a", 0, 0, 0], ["P", "1f", 0, 0.5, 0.5], ["S", "1e", 0.5, 0.5, 0], ["S", "1g", 0.5, 0, 0.5]], "relaxed_in": "r²SCAN", "starting_structure": "a calculated one from the Alexandria database"}, "values": {"mean_charges_e": {"Sc": 1.67, "As": -1.76, "P": -1.88, "S": -1.53}, "mean_basin_volumes_Å3": {"Sc": 10.8, "As": 28.3, "P": 27.0, "S": 25.7}}, "ground_state": {"method": "r²SCAN", "program": "our DFT code", "energy_above_hull_meV_per_atom": 9, "magnetic_order": "none"}, "run_times": {"this_property": ["Our DFT code, r²SCAN single point with Bader charges (8 atoms, 616 k-points): 11 s on 16 vCPUs (AMD EPYC)."]}}